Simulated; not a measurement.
{"material": "amorphous AlLaO₃ on 4H-SiC", "family": "amorphous insulators on GaN and silicon carbide", "design": {"channel": "4H-SiC", "host": "La", "guest": "Al", "share": 0.5, "nitrogen": 0}, "what": "one periodic stack of amorphous AlLaO₃ and 4H-SiC(0001), with two interfaces", "formula": "Al20La20C120H24O72Si120", "method": "Quenched from the melt with the learned potential PET-MAD, and partly relaxed in r²SCAN with the channel's inner planes held. The barriers use this stack's line-up, HSE06 edges for the channel, and dielectric-dependent PBE0 edges for the vibrating glass. The channel is two mirrored halves, whose backs are capped with hydrogen and face each other across a gap.", "check_against_measurements": {"summary": "Barriers for holes were compared with 18 photoemission values from three groups, mostly of simple oxides on GaN. A change of insulator within one group's values was 0.63 eV off, against 1.03 eV for predicting no change, but among the metal oxides alone it was hardly better than predicting no change. Barriers for electrons failed the same check (1.6 eV off, no better than no change), and oxynitrides, the interface's own dipole and the other properties are unchecked.", "properties": {"barrier for holes": {"bar": "missed, with an error in a change of 0.63 eV, where 0.5 was allowed and predicting no change gives 1.03", "least_change_taken_as_resolved": "0.65 eV"}}, "failed": {"barrier for electrons": "an error in a change of 1.63 eV, against a bar of 0.50 and 1.60 for predicting no change"}}, "caveats": ["The hybrid's gaps of these glasses can miss those of real films by about 2 eV either way. Silica's is 9.9 eV against a measured 8.9 (Afanas'ev and Stesmans, 2000), and MgO's barriers on GaN are 2.3 eV for holes and 0.1 for electrons, against a measured 1.2 and 2.8 (Supardan and colleagues, 2019)."], "caution": "Some of these results are doubtful; see the notes after them.", "against_photoemission": "This very pair wasn't compared. In the check's Al₂O₃ on 4H-SiC, the insulator's conduction edge over the channel's valence edge is 0.82 eV below one group's measured value, and the barrier for holes is 0.71 eV above one group's measured value. In the check's Al₂Hf₂O₇ on 4H-SiC, the insulator's conduction edge over the channel's valence edge is 0.24 eV below one group's measured value, and the barrier for holes is 1.01 eV above one group's measured value. This design may miss by another amount.", "quench_ps": 13.8, "barriers_ev": {"electrons": 0.29, "holes": 2.715}, "r2scan_gap_at_one_k_point_ev": 2.571, "largest_force_left_ev_angstrom": 0.119, "structure_from_learned_potential": {"lattice_angstrom": [[9.228, 5.328, 0.0], [-9.228, 5.328, 0.0], [0.0, 0.0, 46.505]], "sites_fractional": [["Si", 0.004, 0.5052, 0.5912], ["Si", 0.1688, 0.8384, 0.5907], ["Si", 0.0014, 0.0023, 0.5885], ["Si", 0.1681, 0.3345, 0.5895], ["Si", 0.3361, 0.672, 0.5894], ["Si", 0.3364, 0.1705, 0.5887], ["Si", 0.5012, 0.5046, 0.59], ["Si", 0.6676, 0.8389, 0.5848], ["Si", 0.5007, 0.0037, 0.5876], ["Si", 0.6668, 0.3353, 0.5906], ["Si", 0.8357, 0.6706, 0.5879], ["Si", 0.8328, 0.1698, 0.5896], ["C", 0.168, 0.671, 0.5766], ["C", 0.3345, 0.0032, 0.5758], ["C", 0.1685, 0.1691, 0.5754], ["C", 0.334, 0.5022, 0.5764], ["C", 0.5002, 0.8373, 0.5743], ["C", 0.5019, 0.338, 0.5765], ["C", 0.6674, 0.6694, 0.5749], ["C", 0.8366, 0.0056, 0.575], ["C", 0.668, 0.1705, 0.5754], ["C", 0.8352, 0.5022, 0.5768], ["C", 0.0021, 0.8362, 0.5756], ["C", 0.0012, 0.3362, 0.5771], ["Si", 0.1664, 0.6672, 0.5357], ["Si", 0.3332, 0.0003, 0.5351], ["Si", 0.1671, 0.1672, 0.535], ["Si", 0.3332, 0.5, 0.5355], ["Si", 0.4993, 0.8337, 0.5342], ["Si", 0.5004, 0.3342, 0.5355], ["Si", 0.6665, 0.6664, 0.5345], ["Si", 0.8344, 0.0016, 0.5346], ["Si", 0.667, 0.1676, 0.535], ["Si", 0.8339, 0.5001, 0.5356], ["Si", 0.0007, 0.8337, 0.5351], ["Si", 0.0001, 0.334, 0.5357], ["C", 0.1667, 0.5, 0.5217], ["C", 0.3333, 0.8333, 0.5217], ["C", 0.1667, 1.0, 0.5217], ["C", 0.3333, 0.3333, 0.5217], ["C", 0.5, 0.6667, 0.5217], ["C", 0.5, 0.1667, 0.5217], ["C", 0.6667, 0.5, 0.5217], ["C", 0.8333, 0.8333, 0.5217], ["C", 0.6667, 1.0, 0.5217], ["C", 0.8333, 0.3333, 0.5217], ["C", 0.0, 0.6667, 0.5217], ["C", 0.0, 0.1667, 0.5217], ["Si", 0.1667, 0.5, 0.481], ["Si", 0.3333, 0.8333, 0.481], ["Si", 0.1667, 1.0, 0.481], ["Si", 0.3333, 0.3333, 0.481], ["Si", 0.5, 0.6667, 0.481], ["Si", 0.5, 0.1667, 0.481], ["Si", 0.6667, 0.5, 0.481], ["Si", 0.8333, 0.8333, 0.481], ["Si", 0.6667, 1.0, 0.481], ["Si", 0.8333, 0.3333, 0.481], ["Si", 0.0, 0.6667, 0.481], ["Si", 0.0, 0.1667, 0.481], ["C", 0.1667, 0.6667, 0.4674], ["C", 0.3333, 0.0, 0.4674], ["C", 0.1667, 0.1667, 0.4674], ["C", 0.3333, 0.5, 0.4674], ["C", 0.5, 0.8333, 0.4674], ["C", 0.5, 0.3333, 0.4674], ["C", 0.6667, 0.6667, 0.4674], ["C", 0.8333, 0.0, 0.4674], ["C", 0.6667, 0.1667, 0.4674], ["C", 0.8333, 0.5, 0.4674], ["C", 0.0, 0.8333, 0.4674], ["C", 0.0, 0.3333, 0.4674], ["Si", 0.1667, 0.6667, 0.4268], ["Si", 0.3333, 0.0, 0.4268], ["Si", 0.1667, 0.1667, 0.4268], ["Si", 0.3333, 0.5, 0.4268], ["Si", 0.5, 0.8333, 0.4268], ["Si", 0.5, 0.3333, 0.4268], ["Si", 0.6667, 0.6667, 0.4268], ["Si", 0.8333, 0.0, 0.4268], ["Si", 0.6667, 0.1667, 0.4268], ["Si", 0.8333, 0.5, 0.4268], ["Si", 0.0, 0.8333, 0.4268], ["Si", 0.0, 0.3333, 0.4268], ["C", 1.0, 0.5, 0.4134], ["C", 0.1667, 0.8333, 0.4134], ["C", 0.0, 0.0, 0.4134], ["C", 0.1667, 0.3333, 0.4134], ["C", 0.3333, 0.6667, 0.4134], ["C", 0.3333, 0.1667, 0.4134], ["C", 0.5, 0.5, 0.4134], ["C", 0.6667, 0.8333, 0.4134], ["C", 0.5, 1.0, 0.4134], ["C", 0.6667, 0.3333, 0.4134], ["C", 0.8333, 0.6667, 0.4134], ["C", 0.8333, 0.1667, 0.4134], ["Si", 1.0, 0.5, 0.3727], ["Si", 0.1667, 0.8333, 0.3727], ["Si", 0.0, 0.0, 0.3727], ["Si", 0.1667, 0.3333, 0.3727], ["Si", 0.3333, 0.6667, 0.3727], ["Si", 0.3333, 0.1667, 0.3727], ["Si", 0.5, 0.5, 0.3727], ["Si", 0.6667, 0.8333, 0.3727], ["Si", 0.5, 1.0, 0.3727], ["Si", 0.6667, 0.3333, 0.3727], ["Si", 0.8333, 0.6667, 0.3727], ["Si", 0.8333, 0.1667, 0.3727], ["C", 0.1667, 0.6667, 0.3591], ["C", 0.3333, 0.0, 0.3591], ["C", 0.1667, 0.1667, 0.3591], ["C", 0.3333, 0.5, 0.3591], ["C", 0.5, 0.8333, 0.3591], ["C", 0.5, 0.3333, 0.3591], ["C", 0.6667, 0.6667, 0.3591], ["C", 0.8333, 0.0, 0.3591], ["C", 0.6667, 0.1667, 0.3591], ["C", 0.8333, 0.5, 0.3591], ["C", 0.0, 0.8333, 0.3591], ["C", 0.0, 0.3333, 0.3591], ["H", 0.1667, 0.6667, 0.3361], ["H", 0.3333, 0.0, 0.3361], ["H", 0.1667, 0.1667, 0.3361], ["H", 0.3333, 0.5, 0.3361], ["H", 0.5, 0.8333, 0.3361], ["H", 0.5, 0.3333, 0.3361], ["H", 0.6667, 0.6667, 0.3361], ["H", 0.8333, 0.0, 0.3361], ["H", 0.6667, 0.1667, 0.3361], ["H", 0.8333, 0.5, 0.3361], ["H", 0.0, 0.8333, 0.3361], ["H", 0.0, 0.3333, 0.3361], ["Si", 0.0016, 0.5092, 0.999], ["Si", 0.1722, 0.8378, 0.0013], ["Si", 0.0006, 0.0006, 0.9988], ["Si", 0.1633, 0.3339, 0.9983], ["Si", 0.3346, 0.6693, 0.9991], ["Si", 0.3347, 0.1695, 0.9992], ["Si", 0.4956, 0.4975, 0.0017], ["Si", 0.6685, 0.8369, 0.0012], ["Si", 0.5023, 0.0032, 0.0017], ["Si", 0.6682, 0.3334, 0.998], ["Si", 0.8301, 0.6647, 0.0015], ["Si", 0.834, 0.1758, 0.999], ["C", 0.1702, 0.671, 0.0137], ["C", 0.3355, 0.0048, 0.0142], ["C", 0.1671, 0.1679, 0.0122], ["C", 0.3304, 0.5001, 0.0131], ["C", 0.5014, 0.8352, 0.0136], ["C", 0.501, 0.3332, 0.0129], ["C", 0.6648, 0.6675, 0.0143], ["C", 0.8357, 0.0056, 0.0124], ["C", 0.6674, 0.1696, 0.0137], ["C", 0.8313, 0.4998, 0.0133], ["C", 0.0002, 0.8331, 0.0128], ["C", 0.0009, 0.3393, 0.0128], ["Si", 0.1673, 0.667, 0.0541], ["Si", 0.3337, 0.0012, 0.0546], ["Si", 0.1668, 0.1671, 0.0535], ["Si", 0.332, 0.4998, 0.0539], ["Si", 0.5, 0.8334, 0.0543], ["Si", 0.5002, 0.3328, 0.0539], ["Si", 0.6662, 0.6667, 0.0547], ["Si", 0.834, 0.0016, 0.0537], ["Si", 0.6673, 0.1677, 0.0542], ["Si", 0.8328, 0.4994, 0.054], ["Si", 0.0001, 0.8333, 0.0541], ["Si", 0.0003, 0.3346, 0.0536], ["C", 0.1667, 0.5, 0.0676], ["C", 0.3333, 0.8333, 0.0676], ["C", 0.1667, 1.0, 0.0676], ["C", 0.3333, 0.3333, 0.0676], ["C", 0.5, 0.6667, 0.0676], ["C", 0.5, 0.1667, 0.0676], ["C", 0.6667, 0.5, 0.0676], ["C", 0.8333, 0.8333, 0.0676], ["C", 0.6667, 1.0, 0.0676], ["C", 0.8333, 0.3333, 0.0676], ["C", 0.0, 0.6667, 0.0676], ["C", 0.0, 0.1667, 0.0676], ["Si", 0.1667, 0.5, 0.1083], ["Si", 0.3333, 0.8333, 0.1083], ["Si", 0.1667, 1.0, 0.1083], ["Si", 0.3333, 0.3333, 0.1083], ["Si", 0.5, 0.6667, 0.1083], ["Si", 0.5, 0.1667, 0.1083], ["Si", 0.6667, 0.5, 0.1083], ["Si", 0.8333, 0.8333, 0.1083], ["Si", 0.6667, 1.0, 0.1083], ["Si", 0.8333, 0.3333, 0.1083], ["Si", 0.0, 0.6667, 0.1083], ["Si", 0.0, 0.1667, 0.1083], ["C", 0.1667, 0.6667, 0.1218], ["C", 0.3333, 0.0, 0.1218], ["C", 0.1667, 0.1667, 0.1218], ["C", 0.3333, 0.5, 0.1218], ["C", 0.5, 0.8333, 0.1218], ["C", 0.5, 0.3333, 0.1218], ["C", 0.6667, 0.6667, 0.1218], ["C", 0.8333, 0.0, 0.1218], ["C", 0.6667, 0.1667, 0.1218], ["C", 0.8333, 0.5, 0.1218], ["C", 0.0, 0.8333, 0.1218], ["C", 0.0, 0.3333, 0.1218], ["Si", 0.1667, 0.6667, 0.1624], ["Si", 0.3333, 0.0, 0.1624], ["Si", 0.1667, 0.1667, 0.1624], ["Si", 0.3333, 0.5, 0.1624], ["Si", 0.5, 0.8333, 0.1624], ["Si", 0.5, 0.3333, 0.1624], ["Si", 0.6667, 0.6667, 0.1624], ["Si", 0.8333, 0.0, 0.1624], ["Si", 0.6667, 0.1667, 0.1624], ["Si", 0.8333, 0.5, 0.1624], ["Si", 0.0, 0.8333, 0.1624], ["Si", 0.0, 0.3333, 0.1624], ["C", 1.0, 0.5, 0.1758], ["C", 0.1667, 0.8333, 0.1758], ["C", 0.0, 0.0, 0.1758], ["C", 0.1667, 0.3333, 0.1758], ["C", 0.3333, 0.6667, 0.1758], ["C", 0.3333, 0.1667, 0.1758], ["C", 0.5, 0.5, 0.1758], ["C", 0.6667, 0.8333, 0.1758], ["C", 0.5, 1.0, 0.1758], ["C", 0.6667, 0.3333, 0.1758], ["C", 0.8333, 0.6667, 0.1758], ["C", 0.8333, 0.1667, 0.1758], ["Si", 1.0, 0.5, 0.2166], ["Si", 0.1667, 0.8333, 0.2166], ["Si", 0.0, 0.0, 0.2166], ["Si", 0.1667, 0.3333, 0.2166], ["Si", 0.3333, 0.6667, 0.2166], ["Si", 0.3333, 0.1667, 0.2166], ["Si", 0.5, 0.5, 0.2166], ["Si", 0.6667, 0.8333, 0.2166], ["Si", 0.5, 1.0, 0.2166], ["Si", 0.6667, 0.3333, 0.2166], ["Si", 0.8333, 0.6667, 0.2166], ["Si", 0.8333, 0.1667, 0.2166], ["C", 0.1667, 0.6667, 0.2301], ["C", 0.3333, 0.0, 0.2301], ["C", 0.1667, 0.1667, 0.2301], ["C", 0.3333, 0.5, 0.2301], ["C", 0.5, 0.8333, 0.2301], ["C", 0.5, 0.3333, 0.2301], ["C", 0.6667, 0.6667, 0.2301], ["C", 0.8333, 0.0, 0.2301], ["C", 0.6667, 0.1667, 0.2301], ["C", 0.8333, 0.5, 0.2301], ["C", 0.0, 0.8333, 0.2301], ["C", 0.0, 0.3333, 0.2301], ["H", 0.1667, 0.6667, 0.2531], ["H", 0.3333, 0.0, 0.2531], ["H", 0.1667, 0.1667, 0.2531], ["H", 0.3333, 0.5, 0.2531], ["H", 0.5, 0.8333, 0.2531], ["H", 0.5, 0.3333, 0.2531], ["H", 0.6667, 0.6667, 0.2531], ["H", 0.8333, 0.0, 0.2531], ["H", 0.6667, 0.1667, 0.2531], ["H", 0.8333, 0.5, 0.2531], ["H", 0.0, 0.8333, 0.2531], ["H", 0.0, 0.3333, 0.2531], ["O", 0.1786, 0.6217, 0.7841], ["Al", 0.9369, 0.9012, 0.8673], ["La", 0.1463, 0.5046, 0.9309], ["O", 0.5093, 0.0013, 0.6234], ["La", 0.4427, 0.3583, 0.9212], ["O", 0.006, 0.5378, 0.9649], ["O", 0.5019, 0.5005, 0.9661], ["Al", 0.4983, 0.3781, 0.8364], ["O", 0.6683, 0.8445, 0.621], ["O", 0.573, 0.2497, 0.6933], ["O", 0.6128, 0.6316, 0.9171], ["O", 0.7207, 0.7533, 0.6704], ["Al", 0.8783, 0.6256, 0.7273], ["La", 0.5546, 0.4697, 0.6972], ["La", 0.957, 0.1314, 0.9294], ["O", 0.8534, 0.5986, 0.689], ["O", 0.0318, 0.6031, 0.7313], ["Al", 0.1303, 0.938, 0.7545], ["O", 0.6813, 0.1088, 0.8277], ["O", 0.1703, 0.3191, 0.6253], ["O", 0.885, 0.0843, 0.7936], ["O", 0.0447, 0.3415, 0.7532], ["Al", 0.6757, 0.2486, 0.8084], ["La", 0.8634, 0.5077, 0.875], ["O", 0.5403, 0.8819, 0.8763], ["O", 0.4457, 0.416, 0.8692], ["O", 0.1648, 0.0831, 0.6727], ["Al", 0.2442, 0.0251, 0.8261], ["O", 0.6635, 0.3279, 0.6253], ["O", 0.405, 0.4519, 0.7395], ["O", 0.3179, 0.4005, 0.6826], ["Al", 0.7725, 0.0087, 0.8253], ["O", 0.8452, 1.0, 0.7129], ["O", 0.2621, 0.8926, 0.7418], ["O", 0.0722, 0.5716, 0.8451], ["La", 0.2254, 0.5282, 0.66], ["O", 0.8093, 0.6624, 0.9657], ["O", 0.1563, 0.3284, 0.9632], ["O", 0.357, 0.6418, 0.8291], ["O", 0.6223, 0.9663, 0.6737], ["Al", 0.1187, 0.5298, 0.7519], ["O", 0.3635, 0.9647, 0.835], ["O", 0.3567, 0.9728, 0.9134], ["O", 0.6848, 0.0942, 0.9169], ["O", 0.5842, 0.736, 0.7178], ["O", 0.521, 0.5305, 0.6253], ["Al", 0.6522, 0.658, 0.9532], ["Al", 0.7448, 0.2698, 0.9339], ["O", 0.3397, 0.6749, 0.9641], ["Al", 0.1709, 0.1624, 0.6391], ["O", 0.5373, 0.1976, 0.781], ["Al", 0.4322, 0.6275, 0.7384], ["La", 0.7569, 0.8982, 0.7582], ["O", 0.832, 0.3236, 0.7868], ["O", 0.1697, 0.8522, 0.6255], ["O", 0.3325, 0.2205, 0.8253], ["La", 0.1542, 0.245, 0.8571], ["La", 0.2659, 0.7679, 0.8709], ["O", 0.493, 0.0021, 0.9663], ["Al", 0.2047, 0.7499, 0.7177], ["Al", 0.6939, 0.8735, 0.6927], ["O", 0.6352, 0.3215, 0.9058], ["La", 0.0028, 0.818, 0.6617], ["O", 0.0097, 0.3572, 0.684], ["Al", 0.1705, 0.5467, 0.8179], ["Al", 0.9664, 0.2723, 0.7879], ["O", 0.9619, 0.9427, 0.9041], ["Al", 0.6726, 0.6919, 0.6358], ["La", 0.3686, 0.2803, 0.7733], ["O", 0.0596, 0.6716, 0.9008], ["O", 0.202, 0.9773, 0.7901], ["La", 0.4075, 0.9086, 0.7839], ["O", 0.1766, 0.1159, 0.7444], ["O", 0.8858, 0.0289, 0.8543], ["O", 0.3289, 0.1696, 0.6244], ["O", 0.2171, 0.809, 0.683], ["O", 0.1939, 0.8616, 0.9657], ["O", 0.0121, 0.0124, 0.6239], ["La", 0.8278, 0.3768, 0.6612], ["O", 0.9071, 0.3607, 0.9113], ["O", 0.7102, 0.479, 0.7384], ["La", 0.0987, 0.2205, 0.7085], ["O", 0.8308, 0.1923, 0.9641], ["O", 0.8177, 0.7136, 0.8648], ["O", 0.6441, 0.3429, 0.8364], ["O", 0.4846, 0.7133, 0.7718], ["La", 0.5154, 0.8517, 0.9295], ["La", 0.6966, 0.2442, 0.7397], ["O", 0.8118, 0.1517, 0.6251], ["O", 0.8256, 0.6828, 0.6234], ["O", 0.3412, 0.6432, 0.9001], ["O", 0.657, 0.823, 0.8169], ["O", 0.2745, 0.6298, 0.727], ["O", 0.9984, 0.992, 0.9637], ["O", 0.1124, 0.9876, 0.8517], ["O", 0.6184, 0.0129, 0.7552], ["O", 0.3464, 0.6787, 0.6238], ["O", 0.1767, 0.2867, 0.9032], ["Al", 0.3493, 0.0104, 0.9497], ["O", 0.5101, 0.5023, 0.8098], ["La", 0.5724, 0.6847, 0.8705], ["La", 0.5722, 0.1109, 0.8753], ["La", 0.0027, 0.7946, 0.9335], ["O", 0.6675, 0.8221, 0.9653], ["O", 0.3437, 0.1635, 0.9628], ["O", 0.1049, 0.3579, 0.814], ["La", 0.3938, 0.0498, 0.6635], ["Al", 0.6589, 0.992, 0.6377], ["Al", 0.4997, 0.661, 0.8065], ["O", 0.0081, 0.5027, 0.6265], ["O", 0.9518, 0.8042, 0.7429], ["O", 0.6696, 0.3269, 0.9628]]}, "structure_after_r2scan": {"lattice_angstrom": [[9.228, 5.328, 0.0], [-9.228, 5.328, 0.0], [0.0, 0.0, 46.505]], "sites_fractional": [["Si", 0.0022, 0.5003, 0.5914], ["Si", 0.1677, 0.8344, 0.5909], ["Si", 0.0044, 0.0035, 0.5906], ["Si", 0.1667, 0.3296, 0.589], ["Si", 0.3343, 0.6676, 0.59], ["Si", 0.3349, 0.1669, 0.5899], ["Si", 0.4984, 0.4997, 0.5898], ["Si", 0.6672, 0.8356, 0.585], ["Si", 0.5005, 0.0006, 0.5877], ["Si", 0.6665, 0.3339, 0.5905], ["Si", 0.835, 0.668, 0.5876], ["Si", 0.831, 0.1655, 0.5897], ["C", 0.1667, 0.6672, 0.5769], ["C", 0.3338, 0.0004, 0.5763], ["C", 0.169, 0.166, 0.5754], ["C", 0.3326, 0.4993, 0.5762], ["C", 0.4993, 0.8338, 0.5746], ["C", 0.5003, 0.3343, 0.5767], ["C", 0.6659, 0.6662, 0.5749], ["C", 0.8368, 0.0025, 0.5757], ["C", 0.6671, 0.1682, 0.5756], ["C", 0.8353, 0.5003, 0.5767], ["C", 0.0019, 0.8354, 0.5763], ["C", 0.9994, 0.3323, 0.5771], ["Si", 0.1662, 0.6665, 0.5359], ["Si", 0.3331, 1.0, 0.5354], ["Si", 0.1672, 0.1663, 0.5352], ["Si", 0.3331, 0.4996, 0.5355], ["Si", 0.499, 0.8331, 0.5345], ["Si", 0.4997, 0.3334, 0.5356], ["Si", 0.6661, 0.6659, 0.5346], ["Si", 0.8349, 0.0012, 0.535], ["Si", 0.6669, 0.1673, 0.5352], ["Si", 0.8341, 0.4998, 0.5356], ["Si", 0.0009, 0.8341, 0.5355], ["Si", 0.9995, 0.3331, 0.5358], ["C", 0.1667, 0.5, 0.5217], ["C", 0.3333, 0.8333, 0.5217], ["C", 0.1667, 1.0, 0.5217], ["C", 0.3333, 0.3333, 0.5217], ["C", 0.5, 0.6667, 0.5217], ["C", 0.5, 0.1667, 0.5217], ["C", 0.6667, 0.5, 0.5217], ["C", 0.8333, 0.8333, 0.5217], ["C", 0.6667, 1.0, 0.5217], ["C", 0.8333, 0.3333, 0.5217], ["C", 0.0, 0.6667, 0.5217], ["C", 0.0, 0.1667, 0.5217], ["Si", 0.1667, 0.5, 0.481], ["Si", 0.3333, 0.8333, 0.481], ["Si", 0.1667, 1.0, 0.481], ["Si", 0.3333, 0.3333, 0.481], ["Si", 0.5, 0.6667, 0.481], ["Si", 0.5, 0.1667, 0.481], ["Si", 0.6667, 0.5, 0.481], ["Si", 0.8333, 0.8333, 0.481], ["Si", 0.6667, 1.0, 0.481], ["Si", 0.8333, 0.3333, 0.481], ["Si", 0.0, 0.6667, 0.481], ["Si", 0.0, 0.1667, 0.481], ["C", 0.1667, 0.6667, 0.4674], ["C", 0.3333, 0.0, 0.4674], ["C", 0.1667, 0.1667, 0.4674], ["C", 0.3333, 0.5, 0.4674], ["C", 0.5, 0.8333, 0.4674], ["C", 0.5, 0.3333, 0.4674], ["C", 0.6667, 0.6667, 0.4674], ["C", 0.8333, 0.0, 0.4674], ["C", 0.6667, 0.1667, 0.4674], ["C", 0.8333, 0.5, 0.4674], ["C", 0.0, 0.8333, 0.4674], ["C", 0.0, 0.3333, 0.4674], ["Si", 0.1667, 0.6667, 0.4268], ["Si", 0.3333, 0.0, 0.4268], ["Si", 0.1667, 0.1667, 0.4268], ["Si", 0.3333, 0.5, 0.4268], ["Si", 0.5, 0.8333, 0.4268], ["Si", 0.5, 0.3333, 0.4268], ["Si", 0.6667, 0.6667, 0.4268], ["Si", 0.8333, 0.0, 0.4268], ["Si", 0.6667, 0.1667, 0.4268], ["Si", 0.8333, 0.5, 0.4268], ["Si", 0.0, 0.8333, 0.4268], ["Si", 0.0, 0.3333, 0.4268], ["C", 1.0, 0.5, 0.4134], ["C", 0.1667, 0.8333, 0.4134], ["C", 0.0, 0.0, 0.4134], ["C", 0.1667, 0.3333, 0.4134], ["C", 0.3333, 0.6667, 0.4134], ["C", 0.3333, 0.1667, 0.4134], ["C", 0.5, 0.5, 0.4134], ["C", 0.6667, 0.8333, 0.4134], ["C", 0.5, 1.0, 0.4134], ["C", 0.6667, 0.3333, 0.4134], ["C", 0.8333, 0.6667, 0.4134], ["C", 0.8333, 0.1667, 0.4134], ["Si", 1.0, 0.5, 0.3727], ["Si", 0.1667, 0.8333, 0.3727], ["Si", 0.0, 0.0, 0.3727], ["Si", 0.1667, 0.3333, 0.3727], ["Si", 0.3333, 0.6667, 0.3727], ["Si", 0.3333, 0.1667, 0.3727], ["Si", 0.5, 0.5, 0.3727], ["Si", 0.6667, 0.8333, 0.3727], ["Si", 0.5, 1.0, 0.3727], ["Si", 0.6667, 0.3333, 0.3727], ["Si", 0.8333, 0.6667, 0.3727], ["Si", 0.8333, 0.1667, 0.3727], ["C", 0.1667, 0.6667, 0.3591], ["C", 0.3333, 0.0, 0.3591], ["C", 0.1667, 0.1667, 0.3591], ["C", 0.3333, 0.5, 0.3591], ["C", 0.5, 0.8333, 0.3591], ["C", 0.5, 0.3333, 0.3591], ["C", 0.6667, 0.6667, 0.3591], ["C", 0.8333, 0.0, 0.3591], ["C", 0.6667, 0.1667, 0.3591], ["C", 0.8333, 0.5, 0.3591], ["C", 0.0, 0.8333, 0.3591], ["C", 0.0, 0.3333, 0.3591], ["H", 0.1667, 0.6667, 0.3361], ["H", 0.3333, 0.0, 0.3361], ["H", 0.1667, 0.1667, 0.3361], ["H", 0.3333, 0.5, 0.3361], ["H", 0.5, 0.8333, 0.3361], ["H", 0.5, 0.3333, 0.3361], ["H", 0.6667, 0.6667, 0.3361], ["H", 0.8333, 0.0, 0.3361], ["H", 0.6667, 0.1667, 0.3361], ["H", 0.8333, 0.5, 0.3361], ["H", 0.0, 0.8333, 0.3361], ["H", 0.0, 0.3333, 0.3361], ["Si", 0.9998, 0.5065, 0.9991], ["Si", 0.1704, 0.8346, 0.0017], ["Si", 0.9992, 0.9966, 0.9988], ["Si", 0.1619, 0.3295, 0.9983], ["Si", 0.3308, 0.6642, 0.9992], ["Si", 0.3333, 0.1658, 0.9993], ["Si", 0.4942, 0.4942, 0.0017], ["Si", 0.6665, 0.8335, 0.0009], ["Si", 0.5009, 0.9995, 0.0016], ["Si", 0.6666, 0.3299, 0.9981], ["Si", 0.8288, 0.6618, 0.0014], ["Si", 0.8322, 0.172, 0.999], ["C", 0.1681, 0.6679, 0.0139], ["C", 0.3347, 0.002, 0.0144], ["C", 0.1658, 0.1643, 0.0123], ["C", 0.3291, 0.4966, 0.0131], ["C", 0.4993, 0.8315, 0.0134], ["C", 0.4997, 0.3304, 0.0129], ["C", 0.6635, 0.6649, 0.0142], ["C", 0.8341, 0.0022, 0.0122], ["C", 0.6659, 0.1662, 0.0137], ["C", 0.8299, 0.4971, 0.0134], ["C", 0.9986, 0.8301, 0.0131], ["C", 0.9996, 0.3364, 0.0126], ["Si", 0.1669, 0.6665, 0.0542], ["Si", 0.3337, 0.0008, 0.0546], ["Si", 0.1666, 0.1663, 0.0535], ["Si", 0.3318, 0.4991, 0.0538], ["Si", 0.4997, 0.8327, 0.0541], ["Si", 0.4999, 0.3322, 0.0539], ["Si", 0.6659, 0.6662, 0.0546], ["Si", 0.8337, 0.001, 0.0536], ["Si", 0.6669, 0.1671, 0.0541], ["Si", 0.8325, 0.4988, 0.0539], ["Si", 0.9997, 0.8326, 0.0541], ["Si", 0.0, 0.3341, 0.0534], ["C", 0.1667, 0.5, 0.0676], ["C", 0.3333, 0.8333, 0.0676], ["C", 0.1667, 1.0, 0.0676], ["C", 0.3333, 0.3333, 0.0676], ["C", 0.5, 0.6667, 0.0676], ["C", 0.5, 0.1667, 0.0676], ["C", 0.6667, 0.5, 0.0676], ["C", 0.8333, 0.8333, 0.0676], ["C", 0.6667, 1.0, 0.0676], ["C", 0.8333, 0.3333, 0.0676], ["C", 0.0, 0.6667, 0.0676], ["C", 0.0, 0.1667, 0.0676], ["Si", 0.1667, 0.5, 0.1083], ["Si", 0.3333, 0.8333, 0.1083], ["Si", 0.1667, 1.0, 0.1083], ["Si", 0.3333, 0.3333, 0.1083], ["Si", 0.5, 0.6667, 0.1083], ["Si", 0.5, 0.1667, 0.1083], ["Si", 0.6667, 0.5, 0.1083], ["Si", 0.8333, 0.8333, 0.1083], ["Si", 0.6667, 1.0, 0.1083], ["Si", 0.8333, 0.3333, 0.1083], ["Si", 0.0, 0.6667, 0.1083], ["Si", 0.0, 0.1667, 0.1083], ["C", 0.1667, 0.6667, 0.1218], ["C", 0.3333, 0.0, 0.1218], ["C", 0.1667, 0.1667, 0.1218], ["C", 0.3333, 0.5, 0.1218], ["C", 0.5, 0.8333, 0.1218], ["C", 0.5, 0.3333, 0.1218], ["C", 0.6667, 0.6667, 0.1218], ["C", 0.8333, 0.0, 0.1218], ["C", 0.6667, 0.1667, 0.1218], ["C", 0.8333, 0.5, 0.1218], ["C", 0.0, 0.8333, 0.1218], ["C", 0.0, 0.3333, 0.1218], ["Si", 0.1667, 0.6667, 0.1624], ["Si", 0.3333, 0.0, 0.1624], ["Si", 0.1667, 0.1667, 0.1624], ["Si", 0.3333, 0.5, 0.1624], ["Si", 0.5, 0.8333, 0.1624], ["Si", 0.5, 0.3333, 0.1624], ["Si", 0.6667, 0.6667, 0.1624], ["Si", 0.8333, 0.0, 0.1624], ["Si", 0.6667, 0.1667, 0.1624], ["Si", 0.8333, 0.5, 0.1624], ["Si", 0.0, 0.8333, 0.1624], ["Si", 0.0, 0.3333, 0.1624], ["C", 1.0, 0.5, 0.1758], ["C", 0.1667, 0.8333, 0.1758], ["C", 0.0, 0.0, 0.1758], ["C", 0.1667, 0.3333, 0.1758], ["C", 0.3333, 0.6667, 0.1758], ["C", 0.3333, 0.1667, 0.1758], ["C", 0.5, 0.5, 0.1758], ["C", 0.6667, 0.8333, 0.1758], ["C", 0.5, 1.0, 0.1758], ["C", 0.6667, 0.3333, 0.1758], ["C", 0.8333, 0.6667, 0.1758], ["C", 0.8333, 0.1667, 0.1758], ["Si", 1.0, 0.5, 0.2166], ["Si", 0.1667, 0.8333, 0.2166], ["Si", 0.0, 0.0, 0.2166], ["Si", 0.1667, 0.3333, 0.2166], ["Si", 0.3333, 0.6667, 0.2166], ["Si", 0.3333, 0.1667, 0.2166], ["Si", 0.5, 0.5, 0.2166], ["Si", 0.6667, 0.8333, 0.2166], ["Si", 0.5, 1.0, 0.2166], ["Si", 0.6667, 0.3333, 0.2166], ["Si", 0.8333, 0.6667, 0.2166], ["Si", 0.8333, 0.1667, 0.2166], ["C", 0.1667, 0.6667, 0.2301], ["C", 0.3333, 0.0, 0.2301], ["C", 0.1667, 0.1667, 0.2301], ["C", 0.3333, 0.5, 0.2301], ["C", 0.5, 0.8333, 0.2301], ["C", 0.5, 0.3333, 0.2301], ["C", 0.6667, 0.6667, 0.2301], ["C", 0.8333, 0.0, 0.2301], ["C", 0.6667, 0.1667, 0.2301], ["C", 0.8333, 0.5, 0.2301], ["C", 0.0, 0.8333, 0.2301], ["C", 0.0, 0.3333, 0.2301], ["H", 0.1667, 0.6667, 0.2531], ["H", 0.3333, 0.0, 0.2531], ["H", 0.1667, 0.1667, 0.2531], ["H", 0.3333, 0.5, 0.2531], ["H", 0.5, 0.8333, 0.2531], ["H", 0.5, 0.3333, 0.2531], ["H", 0.6667, 0.6667, 0.2531], ["H", 0.8333, 0.0, 0.2531], ["H", 0.6667, 0.1667, 0.2531], ["H", 0.8333, 0.5, 0.2531], ["H", 0.0, 0.8333, 0.2531], ["H", 0.0, 0.3333, 0.2531], ["O", 0.158, 0.5775, 0.7838], ["Al", 0.9211, 0.8653, 0.8674], ["La", 0.1297, 0.4801, 0.9309], ["O", 0.5096, 0.9947, 0.6234], ["La", 0.4374, 0.344, 0.9223], ["O", 0.0039, 0.5352, 0.9648], ["O", 0.5014, 0.496, 0.9662], ["Al", 0.479, 0.3386, 0.8364], ["O", 0.666, 0.8369, 0.6213], ["O", 0.5543, 0.2134, 0.6927], ["O", 0.606, 0.625, 0.9171], ["O", 0.7169, 0.7369, 0.67], ["Al", 0.8537, 0.583, 0.7274], ["La", 0.5402, 0.4222, 0.6937], ["La", 0.9376, 0.1028, 0.9293], ["O", 0.8291, 0.5614, 0.689], ["O", 0.0059, 0.5575, 0.7316], ["Al", 0.108, 0.8953, 0.7546], ["O", 0.6667, 0.0731, 0.8278], ["O", 0.1684, 0.3142, 0.6241], ["O", 0.8635, 0.04, 0.7929], ["O", 0.0283, 0.2977, 0.7533], ["Al", 0.6563, 0.2085, 0.8077], ["La", 0.8496, 0.4808, 0.8744], ["O", 0.5261, 0.8538, 0.8768], ["O", 0.4326, 0.3822, 0.8695], ["O", 0.1544, 0.0373, 0.6738], ["Al", 0.2256, 0.9865, 0.8256], ["O", 0.6674, 0.3315, 0.6253], ["O", 0.3793, 0.4056, 0.734], ["O", 0.2757, 0.318, 0.6738], ["Al", 0.7524, 0.9685, 0.8247], ["O", 0.8277, 0.9657, 0.7142], ["O", 0.2361, 0.8465, 0.7412], ["O", 0.0549, 0.5348, 0.8451], ["La", 0.2104, 0.5013, 0.6581], ["O", 0.8076, 0.6577, 0.9656], ["O", 0.1536, 0.3199, 0.9634], ["O", 0.3369, 0.602, 0.8287], ["O", 0.6172, 0.9484, 0.6739], ["Al", 0.0955, 0.485, 0.7516], ["O", 0.3477, 0.9283, 0.8342], ["O", 0.3453, 0.9547, 0.9137], ["O", 0.6764, 0.0708, 0.9173], ["O", 0.5597, 0.7013, 0.7157], ["O", 0.515, 0.5219, 0.6253], ["Al", 0.6509, 0.6527, 0.9529], ["Al", 0.7306, 0.2473, 0.9345], ["O", 0.3286, 0.6628, 0.9642], ["Al", 0.1884, 0.1737, 0.6446], ["O", 0.5167, 0.1576, 0.7805], ["Al", 0.4111, 0.5839, 0.7363], ["La", 0.7336, 0.853, 0.7581], ["O", 0.8115, 0.2807, 0.7858], ["O", 0.1693, 0.8434, 0.626], ["O", 0.3141, 0.1814, 0.8248], ["La", 0.1335, 0.2043, 0.857], ["La", 0.2504, 0.7342, 0.8696], ["O", 0.491, 0.9956, 0.9661], ["Al", 0.1781, 0.7026, 0.7173], ["Al", 0.6786, 0.8457, 0.6926], ["O", 0.6132, 0.2899, 0.907], ["La", 0.9875, 0.7933, 0.6614], ["O", 0.0007, 0.3275, 0.6839], ["Al", 0.1489, 0.5041, 0.8178], ["Al", 0.9453, 0.2284, 0.7875], ["O", 0.95, 0.9155, 0.904], ["Al", 0.667, 0.682, 0.6353], ["La", 0.3531, 0.2447, 0.7718], ["O", 0.0486, 0.6477, 0.9002], ["O", 0.179, 0.93, 0.7901], ["La", 0.3816, 0.8627, 0.7834], ["O", 0.1581, 0.0756, 0.7452], ["O", 0.8658, 0.9876, 0.8536], ["O", 0.33, 0.1629, 0.6256], ["O", 0.1914, 0.756, 0.6822], ["O", 0.1921, 0.8571, 0.9663], ["O", 0.0216, 0.0191, 0.6257], ["La", 0.8185, 0.3485, 0.6606], ["O", 0.8893, 0.3418, 0.9114], ["O", 0.684, 0.4346, 0.7375], ["La", 0.0787, 0.1789, 0.7086], ["O", 0.8264, 0.1845, 0.964], ["O", 0.8003, 0.6782, 0.8652], ["O", 0.6246, 0.3027, 0.8362], ["O", 0.4646, 0.6604, 0.7704], ["La", 0.4977, 0.8273, 0.9297], ["La", 0.6725, 0.199, 0.7387], ["O", 0.8068, 0.1444, 0.6254], ["O", 0.8209, 0.6759, 0.623], ["O", 0.3265, 0.6143, 0.9002], ["O", 0.6329, 0.7828, 0.8164], ["O", 0.2506, 0.5851, 0.7266], ["O", 0.9957, 0.9828, 0.9638], ["O", 0.0963, 0.9476, 0.8519], ["O", 0.5932, 0.9672, 0.7557], ["O", 0.3406, 0.6694, 0.6246], ["O", 0.151, 0.2594, 0.9024], ["Al", 0.3468, 0.0022, 0.9498], ["O", 0.4899, 0.4607, 0.8094], ["La", 0.554, 0.6536, 0.8699], ["La", 0.5598, 0.0824, 0.8754], ["La", 0.0039, 0.7762, 0.9336], ["O", 0.6633, 0.8162, 0.9649], ["O", 0.3426, 0.1566, 0.9629], ["O", 0.0797, 0.3142, 0.8147], ["La", 0.3629, 0.9992, 0.662], ["Al", 0.6566, 0.9823, 0.638], ["Al", 0.4781, 0.618, 0.8058], ["O", 0.0037, 0.4919, 0.627], ["O", 0.9274, 0.7612, 0.7436], ["O", 0.6667, 0.3199, 0.9631]]}, "definitions": "The barrier for holes is the channel's valence edge less the insulator's, and that for electrons is the insulator's conduction edge less the channel's. By our own rule, the glass's valence edge passes over one filled level for every 20 anions, which in oxides usually puts it 0.2 to 0.7 eV under the highest, and with nitrogen can put it further. Its conduction edge passes over up to as many empty levels that are spread over fewer than ten atoms.", "notes_on_the_results": {"known_limit": "Against 12 measured cases on GaN and SiC, ten of this method's conduction edges were within about 0.8 eV, as often high as low. MgO's was about 3 eV too low, and that of an oxide of Al and Ti 1.5 eV too high. So a change in the barrier for electrons between insulators was no better than predicting none. "}, "run_times": ["r²SCAN and HSE06 on the channel's crystal (8 atoms): 8 s on 16 vCPUs (Intel Xeon).", "melt, quench and vibrations of the glass with PET-MAD, 6 runs (105 atoms): 854 to 948 s each on 4 vCPUs (Intel Xeon).", "r²SCAN relaxation of the glass in the DFT code, 6 runs (105 atoms): 147 to 746 s each on 16 vCPUs (AMD EPYC, Intel Xeon).", "levels of the glass in the DFT code, once with HSE06 and twice with dielectric-dependent PBE0, 6 runs (105 atoms): 318 to 396 s each on 16 vCPUs (AMD EPYC, Intel Xeon).", "melt and quench of the insulator on the channel with PET-MAD, 10 runs (280 atoms): 1,073 to 2,052 s each on 16 vCPUs (AMD EPYC, Intel Xeon).", "r²SCAN relaxation of the stack in the DFT code, 10 runs (376 atoms): 181 to 873 s each on 16 vCPUs (AMD EPYC, Intel Xeon)."]}